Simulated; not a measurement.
{"formula": "Fe2TiSi", "space_group": "Fm-3m", "property": "spin–orbit splittings at the band edges", "method": {"name": "r²SCAN with spin–orbit coupling", "program": "dft", "known_error": "In our tests on 11 semiconductors with no atom heavier than tellurium, r²SCAN's split-off energies were typically 5% under the measured ones (in Carrier and Wei, arXiv:cond-mat/0403409), while its gaps are usually too narrow, and its spin splittings have had only one test against measurement (Sakano et al., arXiv:1205.3005)."}, "notes": ["The bands, and so the gap, were made self-consistent with spin–orbit coupling, with no atom moved.", "The crystal has an inversion, which with time reversal keeps every level twofold, so no band's spins are split.", "The remaining notes are on the crystal's structure and ground state.", "In an intermetallic compound, boride, carbide or silicide of a transition metal, the gap in r²SCAN can be too wide as well as too narrow."], "values": {"r²SCAN_gap_without_the_coupling_eV": 0.79, "r²SCAN_gap_with_the_coupling_eV": 0.77, "valence_top_at": "Γ", "conduction_bottom_at": "X", "valence_split_off_energy_eV": 0.025, "valence_spin_splitting_meV": 0, "valence_spin_splitting_coefficient_α_eV_Å": 0, "conduction_spin_splitting_meV": 0, "conduction_spin_splitting_coefficient_α_eV_Å": 0}, "measured": ["Measured on Fe2TiSi (full Heusler L2_1, Fm-3m): band gap 0.4 eV (film, 300 K, optical absorption)."], "structure": {"cell": {"a": 5.645}, "sites": [["Fe", "8c", 0.25, 0.25, 0.25], ["Ti", "4a", 0, 0, 0], ["Si", "4b", 0.5, 0.5, 0.5]], "relaxed_in": "r²SCAN", "starting_structure": "a calculated one from the Materials Cloud three-dimensional crystals database, as copied in the data set Massive Atomic Diversity"}, "ground_state": {"method": "r²SCAN", "program": "dft", "energy_above_hull_meV_per_atom": 0, "magnetic_order": "none"}, "notes_on_the_results": {"notes": ["Without the coupling, the valence edge at Γ is a threefold level. With it, the edge there is twofold, counting spins, and a fourfold level lies 25 meV lower, which is the split-off energy. The coupling has the reverse of its sign in p orbitals, so papers often give this energy a minus sign.", "Without the coupling, the conduction edge isn't a threefold level that lies clear of the other bands, so it gets no split-off energy."]}, "run_times": {"this_property": ["r²SCAN+SOC single point with band energies (4 atoms, 7×7×7 k-mesh, with a search for the band edges): 24 s on 4 vCPUs (AMD EPYC)."]}}